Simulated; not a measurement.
{"formula": "Co2Rh5Ir2", "space_group": "C2/m", "property": "electric field gradients and quadrupole couplings", "method": {"name": "r²SCAN", "program": "dft", "known_error": "These runs use the DFT code's usual PAW data, as the ground state did."}, "notes": ["The gradients are for atoms at rest. Vzz is the tensor's principal value of largest size. A coupling is the size of eQVzz/h, for the isotope's tabulated quadrupole moment Q (Stone, IAEA, INDC(NDS)-0833, 2021). A site's number counts its element's sites in the structure's order.", "Spin–orbit coupling is left out, which can move the gradients at and beside Ir. In our tests it moved some heavy elements' by next to nothing, and Bi's in Bi₂Se₃ by over half.", "The gradients are those of the magnetic state, whose order, uneven filling of the orbitals or slight distortion can give a site a gradient or an asymmetry that the structure's symmetry forbids. Where it makes a site's atoms differ, the largest is given. An NQR line leaves out the hyperfine field of that order, which would split it.", "The remaining notes are on the crystal's structure and ground state.", "r²SCAN puts the magnetic metals Cr, Fe and Co too low in energy beside many of their compounds, so one that has been made can seem unstable, most of all where that element is among its competing phases.", "r²SCAN can give a metal moments that are too large, or that the real one lacks, and can choose the wrong order."], "caution": "Some of these results are doubtful; see the notes after them.", "values": {"sites": {"Co": {"Vzz_1e21_V_per_m2": 3.49, "asymmetry": 0.16, "isotope": "59Co", "quadrupole_coupling_size_MHz": 35.4, "highest_NQR_line_MHz": 7.58}, "Rh1": {"Vzz_1e21_V_per_m2": -2.63, "asymmetry": 0.82}, "Rh2": {"Vzz_1e21_V_per_m2": -1.24, "asymmetry": 0.78}, "Rh3": {"Vzz_1e21_V_per_m2": 0.73, "asymmetry": 0.08}, "Ir": {"Vzz_1e21_V_per_m2": 3.57, "asymmetry": 0.13, "Vzz_axis": "along b", "isotope": "191Ir", "quadrupole_coupling_size_MHz": 70.4, "highest_NQR_line_MHz": 35.3}}}, "structure": {"cell": {"a": 11.286, "b": 3.765, "c": 5.947, "beta": 108.52}, "sites": [["Co", "4i", 0.4496, 0, 0.6641], ["Rh", "2a", 0, 0, 0], ["Rh", "4i", 0.2234, 0, 0.3325], ["Rh", "4i", 0.3366, 0, 0.0006], ["Ir", "4i", 0.1092, 0, 0.6601]], "relaxed_in": "r²SCAN", "starting_structure": "a calculated one from the Alexandria database"}, "ground_state": {"method": "r²SCAN", "program": "dft", "energy_above_hull_meV_per_atom": 52, "magnetic_order": "antiferromagnetic"}, "notes_on_the_results": {"notes": ["By Löwdin's projections in the DFT code, Ir's d orbitals hold 7.89 electrons, and dxy + dx²−y² − (dxz + dyz)/2 − dz² is −0.04, with z along the axis of Vzz. These counts move charge from anions to cations, so they compare only between sites with like neighbours, and to about 0.03 electron. A positive imbalance makes Vzz more positive, but uneven p orbitals, which aren't counted, often outweigh it.", "The gradient at Ir is less sure than the known error says.", "At Co, Rh1, Rh2 and Rh3, a coarser mesh of k-points may change the gradient by up to a quarter, or by 0.04 × 10²¹ V/m² where it is small.", "Where the asymmetry is near 1, Vzz's sign and axis say little."]}, "run_times": {"this_property": ["r²SCAN single point with electric field gradients (18 atoms, 864 k-points, spin-polarised): 4.6 min on 16 vCPUs (Intel Xeon).", "r²SCAN single point with electric field gradients on a coarser k-mesh as a check (18 atoms, 450 k-points, spin-polarised): 2.5 min on 16 vCPUs (Intel Xeon).", "r²SCAN single point (18 atoms, 480 k-points, spin-polarised): 1.7 min on 16 vCPUs (AMD EPYC).", "Together these used 2.3 vCPU-hours."]}}